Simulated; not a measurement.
{"formula": "BaNi2Zn9", "space_group": "I4_1/amd", "property": "relaxed structure and formation energy", "method": {"name": "r²SCAN", "program": "dft", "known_error": "On alloys and other crystals with few anions or none in our tests, it missed measured formation enthalpies by 0.05 eV per atom and volumes by 1.5% on average. Its competing phases and elements may have used any of our builds. Put on one zero, their energies agreed within 0.13 meV per atom in nine of ten, but about one magnetic run in fifty ended in another state."}, "notes": ["A learned potential took the relaxation's first steps, and DFT finished it. No distortion of lower symmetry was looked for, except any that an order of spins or orbitals brings, so the crystal may be unstable against one.", "The hull is built from a list of measured and predicted phases of these elements, in the same method. Most of those were relaxed by a learned potential and then loosely by DFT, which in a few left the potential's cell as it was.", "In our tests the cohesive energies of 22 transition metals missed by 0.4 eV per atom on average, and a compound carries its elements' errors in proportion.", "The states at the Fermi level are averaged over about 0.1 eV.", "A label such as Zn1 counts that element's sites, in the structure's order.", "The formation energy is relative to bcc Ba, ferromagnetic fcc Ni and hcp Zn.", "Our list of phases has no other structure of this formula, so none was compared."], "structure": {"origin_choice": 2, "cell": {"a": 10.509, "c": 6.865}, "sites": [["Ba", "4a", 0, 0.75, 0.125], ["Ni", "8d", 0, 0, 0.5], ["Zn", "4b", 0, 0.25, 0.375], ["Zn", "32i", 0.1244, 0.0447, 0.1996]], "relaxed_in": "r²SCAN", "before_relaxation": {"source": "a calculated one from the Alexandria database", "space_group": "I4_1/amd", "origin_choice": 2, "cell": {"a": 10.649, "c": 6.984}, "sites": [["Ba", "4a", 0, 0.75, 0.125], ["Ni", "8d", 0, 0, 0.5], ["Zn", "4b", 0, 0.25, 0.375], ["Zn", "32i", 0.1237, 0.0453, 0.1978]]}}, "values": {"formation_energy_eV_per_atom": -0.22, "energy_above_hull_meV_per_atom": 25, "cohesive_energy_eV_per_atom": 2.27, "band_gap_eV": 0.0, "states_at_fermi_level_per_eV_per_atom": 0.56, "unenhanced_sommerfeld_coefficient_mJ_per_K2_per_mol_of_atoms": 1.32, "density_g_per_cm3": 7.39, "volume_Å3_per_atom": 15.79, "magnetic_order": "none", "dimensions_of_bonding": 3, "is_polar": false, "nearest_neighbours_Å": {"Ni–Zn": 2.49, "Ba–Zn": 3.37}, "neighbours": {"Ba": "18 Zn (8 at 3.37, 8 at 3.40 and 2 at 3.43 Å) and 4 Ni at 3.68 Å", "Ni": "10 Zn (4 at 2.49, 4 at 2.55 and 2 at 2.76 Å) and 2 Ba at 3.68 Å", "Zn1": "4 Ni at 2.76 Å, 8 Zn at 2.80 Å and 2 Ba at 3.43 Å", "Zn2": "2 Ni at 2.49 and 2.55 Å, 8 Zn at 2.62 to 2.90 Å and 2 Ba at 3.37 and 3.40 Å"}, "lowest_mixture_of_other_formulas": [{"formula": "BaZn5", "space_group": "Cmcm", "share_of_atoms": 0.375, "formation_energy_eV_per_atom": -0.26, "structure_is_from": "the Materials Project"}, {"formula": "NiZn", "space_group": "P4/mmm", "share_of_atoms": 0.333, "formation_energy_eV_per_atom": -0.254, "structure_is_from": "the Materials Project"}, {"formula": "BaZn13", "space_group": "Fm-3c", "share_of_atoms": 0.292, "formation_energy_eV_per_atom": -0.216, "structure_is_from": "the Materials Project"}], "energy_above_that_mixture_meV_per_atom": 25}, "notes_on_the_results": {"notes": ["The relaxed crystal is itself among the listed phases, one from Alexandria.", "No lower state came from starting with parallel or opposed spins."]}, "run_times": {"relaxation_and_ground_state": ["The learned potential PET-OMat, first guess at the structure, which DFT may not use (24 atoms): 9 s on 4 vCPUs (Intel Xeon).", "r²SCAN single point, 11 runs: from 18 s (24 atoms, 32 k-points, spin-polarised) to 2.1 min (48 atoms, 48 k-points, spin-polarised, light settings) on 4 vCPUs, summing to 11 min.", "r²SCAN single point (48 atoms, 108 k-points, spin-polarised, light settings): 1.9 min on 16 vCPUs (Intel Xeon).", "r²SCAN relaxation (24 atoms, 96 k-points, 5 steps): 59 s on 4 vCPUs (Intel Xeon 6975P-C).", "r²SCAN single point with band energies (24 atoms, 160 k-points, bands at 81 k-points): 93 s on 4 vCPUs (Intel Xeon 6975P-C).", "Together these used 87 vCPU-minutes."]}}